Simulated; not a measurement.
{"formula": "La8RuRhPt2", "space_group": "P2/m", "property": "Mössbauer parameters", "of": {"nucleus": "99Ru"}, "method": {"name": "r²SCAN", "program": "dft", "known_error": "In our tests its isomer shifts missed 11 measured ones by 0.06 mm/s on average, of a range of 1.9."}, "notes": ["The parameters are for atoms at rest. Velocities are for the γ ray of 89.4 keV. The coupling is eQVzz, for the excited level's tabulated quadrupole moment Q of +231 mb (Stone, IAEA, INDC(NDS)-0833, 2021).", "The isomer shift is against Ru metal, from the density at the nucleus by a straight line that is fitted to the measured shifts of 11 sites. Four of those are complex ions, which we calculated in salts of our own choice. We haven't compared this nucleus's calculated couplings with measured ones.", "Spin–orbit coupling is left out, which can move the gradients at and beside Pt. In our tests it moved some heavy elements' by next to nothing, and Bi's in Bi₂Se₃ by over half.", "Where the asymmetry is near 1, the signs and Vzz's axis say little."], "values": {"sites": {"Ru": {"isomer_shift_mm_per_s": 0.41, "quadrupole_coupling_mm_per_s": 0.6, "Vzz_1e21_V_per_m2": 7.69, "asymmetry": 1.0}}}, "structure": {"cell": {"a": 6.453, "b": 8.752, "c": 6.981, "beta": 92.35}, "sites": [["La", "2m", 0.3738, 0, 0.2487], ["La", "2n", 0.3766, 0.5, 0.2501], ["La", "4o", 0.1288, 0.2458, 0.7717], ["Ru", "1a", 0, 0, 0], ["Rh", "1b", 0, 0.5, 0], ["Pt", "2l", 0.5, 0.2505, 0.5]], "relaxed_in": "r²SCAN", "starting_structure": "a calculated one from the Alexandria database"}, "ground_state": {"method": "r²SCAN", "program": "dft", "energy_above_hull_meV_per_atom": 54, "magnetic_order": "none"}, "notes_on_the_results": {"notes": ["At Ru the asymmetry is so near 1 that the quadrupole coupling and Vzz have no sign.", "By Löwdin's projections, Ru's d orbitals hold 7.53 electrons, and dxy + dx²−y² − (dxz + dyz)/2 − dz² is −0.02, with z along the axis of Vzz. These counts move charge from anions to cations, so they compare only between sites with like neighbours, and to about 0.03 electron. A positive imbalance makes Vzz more positive, but uneven p orbitals, which aren't counted, often outweigh it."]}, "run_times": {"this_property": ["r²SCAN single point with electric field gradients, 2 runs (12 atoms): 23 s (224 k-points) and 53 s (490 k-points) on 16 vCPUs (Intel Xeon).", "r²SCAN single point (12 atoms, 224 k-points): 48 s on 16 vCPUs (Intel Xeon).", "Together these used 33 vCPU-minutes."]}}